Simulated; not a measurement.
{"formula": "RhSi", "space_group": "P2_1/c", "property": "phonon-limited electrical resistivity", "method": {"name": "An attempt at harmonic phonons and their coupling to the electrons by linear response in r²SCAN, without spin–orbit coupling, and then at the Boltzmann equation, whose result our own script scales to the converged plasma energy", "program": "dft"}, "notes": ["The DFT code relaxed the crystal again in r²SCAN, where its volume is the same. Linear response gave its harmonic phonons and their coupling to the electrons, on a mesh that stands for a supercell 11 Å wide. The electrons' smearing of 0.4 eV, with which the phonons were calculated, can hide a weak charge-density wave. For the sums over the Fermi surface, the phonons and their coupling were interpolated onto a much denser mesh.", "The remaining notes are on the crystal's structure and ground state.", "A real form can lie above another if it is made at high pressure or temperature. DFT can also misrank two forms, as r²SCAN puts rutile above anatase, and hcp Co above bcc."], "caution": "Some of these results are doubtful; see the notes after them.", "values": {"resistivity_300K_microohm_cm": null}, "structure": {"cell": {"a": 4.563, "b": 4.567, "c": 5.584, "beta": 114.92}, "sites": [["Rh", "4e", 0.2, 0.1432, 0.3802], ["Si", "4e", 0.2851, 0.646, 0.5555]], "relaxed_in": "r²SCAN", "starting_structure": "a measured one from the Crystallography Open Database"}, "ground_state": {"method": "r²SCAN", "program": "dft", "energy_above_hull_meV_per_atom": 24, "magnetic_order": "none"}, "notes_on_the_results": {"notes": ["No value is given. It is a semimetal or a poor metal, with a plasma energy of 1.4 eV in r²SCAN, whose few carriers depend too much on the functional and the mesh.", "The run's numbers follow all the same. They may be far off.", "By the Boltzmann equation, phonons give a perfect crystal 46.6 μΩ cm at 300 K, as the inverse of its mean conductivity. Its principal values are 35.9 at 36° to c, 50.0 along b and 60.5 at 11° to a.", "Carriers, in r²SCAN: a plasma energy of 1.39 eV, 0.07 states per eV per atom at the Fermi level, and a root mean square speed of 0.38 × 10⁶ m/s. The plasma energy is a root mean square over directions. Its principal values are 1.19 at 7° to a, 1.33 along b and 1.62 at 32° to c.", "Scattering: λ = 0.08, and λ_tr = 0.08 with each collision counted by how much it turns the current. Half of λ_tr comes from phonons under 22.7 meV. The lifetime, by Drude's formula, is 54.5 fs.", "In μΩ cm, the resistivity is 1207 λ_tr over the square of the plasma energy in eV, times 0.89 for how fully 300 K excites the phonons, and times 0.99 for the rest: the current favours the states that scatter least, and the bands change within kT of the Fermi level. With only the temperature and the phonons' excitation changed, as in Ziman's formula, it rises by 0.404% per K at 300 K, and falls to 5.07 μΩ cm at 77 K, where that formula errs high. Half of the resistivity at 77 K comes from phonons under 16.3 meV.", "The mean free path, weighted by the current, is 22.5 nm. A square wire 8 nm wide along the best of three directions at right angles would have 107 μΩ cm, if its walls scatter every electron diffusely. Wires in other directions may differ: in our two tests on cubic metals, they gave up to 7% more in NiAl, and about twice as much in ReO₃.", "By Drude's formula, the resistivity is scaled from the plasma energy on the Fermi surface's mesh to the converged one. The mean free path isn't scaled, and its change with the mesh isn't given. With an eighth of the points on the mesh for the Fermi surface, the resistivity comes out 2% lower, and changes by up to 2% along single directions, and the wire's differs by 1%. The full mesh's density of states is within 3% of the converged one. The phonons' own mesh wasn't refined. At q = (0, 0.5, 0), q = (0, 0.5, 0.5), q = (0.5, 0, 0), q = (0.5, 0, −0.5), q = (0.5, 0.5, 0) and q = (0.5, 0.5, −0.5) in the reciprocal axes of the cell that is given, where a distortion would double the primitive cell, the phonons are merely interpolated, so an instability there could be missed.", "The remaining notes are on the crystal's structure and ground state.", "The crystal lies 24 meV per atom above another structure of this formula, one from the Materials Project in space group Pnma."], "on_the_method": {"known_error": "In our tests it gave 0.35 to 1.6 times the measured resistivities of 37 compounds, and typically 0.85 times. Those runs had passed the checks that this one failed."}}, "run_times": {"this_property": ["r²SCAN single point (8 atoms, 100 k-points): 7 s on 4 vCPUs (Intel Xeon).", "r²SCAN single point (8 atoms, 864 k-points): 8 s on 16 vCPUs (Intel Xeon).", "r²SCAN relaxation (8 atoms, 350 k-points, 2 steps): 5 s on 16 vCPUs (AMD EPYC).", "r²SCAN DFPT electron–phonon coupling with its ground state, Boltzmann resistivity and Eliashberg equations (8 atoms, 486 k-points, 18-point q-mesh, 9,216-point fine k- and q-mesh): 33 min on 60 vCPUs (Intel Xeon).", "Together these used 33 vCPU-hours."]}}